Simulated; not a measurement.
{"film": "amorphous InGaZnO₄ of low density (5.24 g/cm³)", "defect": "an oxygen vacancy", "method": "Plane-wave PAW DFT in VASP 6.6.1, with the potentials In_d, Ga_d_GW, Zn, O and H, at 450 eV, in a periodic amorphous cell of about 72 metal atoms, made self-consistent at the one k-point (¼, ¼, ¼). Each run begins with a rough one in PBEsol, which in a charged cell gives a BRMIX warning, as it starts from neutral atoms. Every run is a single point at a structure that r²SCAN relaxed in our DFT code, in a cell that a learned potential had quenched. A defect's structure is a minimum from a search about one site. It needn't be the lowest there, nor its charge the stable one. The cell has one defect for about 100 O, and a uniform background cancels any charge. Its O are matched to the perfect film's by the least movement, which also names any vacant site, and a distance from the defect is from the nearest of that site and its H. r²SCAN and LAK are meta-GGAs, and HSE06 is a screened hybrid. A quadrupole coupling, as NMR sees it, is C_Q = eQV_zz/h, where V_zz is the largest principal value in size of the electric field gradient at the nucleus, with the atoms at rest and no spin. η is that tensor's asymmetry, from 0 to 1, and near 1 the sign of C_Q means little. Q is 2.85783 for ²H, −25.58 for ¹⁷O, 772 for ¹¹⁵In, 107 for ⁷¹Ga and 122 for ⁶⁷Zn, in mb (Pyykkö, Mol. Phys. 116, 1328, 2018), the last good to 8%. The cores are frozen, so their polarisation is left out. The atoms described are any H, any hydroxyl's O, the nearest metal to any H on metal and, where electrons are trapped, the nearby metal or pair of metals whose spheres gain most s electrons in r²SCAN. Beside an H, those must also match the metals that hold the electrons in our DFT code. If that leaves no O or no metal, the most changed one is added, which is that within 4 Å whose 1s level the defect moves most, up or down. In, Ga and Zn count as bonded to O within 2.65, 2.35 and 2.5 Å, and to H within 2.45, 2.2 and 2.25, and H to O within 1.3.", "film's_making": "The film is modelled by 8 cubic, periodic and stoichiometric cells of 168 atoms, with no surface and no hydrogen of their own. A learned potential cooled each from a melt, at 10 K/ps from 1,900 to 700 K, in a swollen box that it then released, which left it less dense, with wider voids. r²SCAN relaxed the cells to zero pressure, though a cube keeps a shear stress of about 1 GPa, and aged them: it put a vacancy (neutral, and +2) or a proton at each O, or a hydride beside each metal atom, relaxed, undid that and relaxed again, and kept any form that was over 0.04 eV lower with no O–O or metal–metal bond. A wider search can still find lower ones. A sputtered or ALD film isn't made so, and its structure may differ.", "known_errors": "Against PySCF's r²SCAN with all electrons in 11 small molecules, the gradients at In, Ga and Zn were on average 10 to 12% too small with the usual potentials, and 2 to 4% with semicore ones, which free the next s and p shells. With either they were about 4% too small at O, and 3% too large at H. In four cells of amorphous InGaZnO₄, semicore potentials raised In's by 10%, Ga's by 9% and Zn's by 4%. No value here is corrected for that. In five defects' cells with the usual potentials, a cutoff of 600 eV or four k-points moved an element's in r²SCAN by under 1% on average. No larger cell was tried, and no second code has repeated a film.", "lab_check": "Against seven measured couplings of Zn, Ga and O in crystalline oxides and hydroxides, r²SCAN's median miss was 20%, which misses our bar of 15%, LAK's 20% and HSE06's 18%. r²SCAN's were 20 to 26% too small at three Ga, 43% at the one Zn, and up to 17% too large at three O. With semicore potentials, which we tried afterwards, its median miss was 18%. We found none at In or H, or in a film.", "series": "Quadrupole couplings: oxygen vacancies in amorphous InGaZnO₄ of low density (5.24 g/cm³)", "cell": {"name": "cell 4, site 157", "atoms_with_no_defect": "In24 Ga24 Zn24 O96", "side_Å": 13.5, "film's_density_g/cm³": 5.24}, "charge": "0", "metals_about_the_vacant_site_in_the_perfect_film": "GaZn3", "atoms_within_4_Å_of_the_defect_or_described_below,_by_their_numbers_in_this_cell,_xyz_in_Å": "the vacant site: 0.00 0.00 0.00; Ga 36: 0.50 -1.16 -0.98; Zn 58: -1.47 -0.78 0.53; Zn 64: 0.70 2.37 -0.18; Zn 55: 0.67 0.50 2.47; O 74: 2.37 -0.77 -0.99; O 159: -0.87 -0.51 2.63; O 162: 0.56 2.44 1.72; O 130: -3.02 0.32 0.41; O 141: 0.06 -1.57 -2.81; O 150: 0.68 -3.07 -0.94; O 145: -1.95 -2.62 1.12; O 103: -0.55 3.27 -1.27; O 158: 2.18 2.51 -1.27; O 88: 2.46 0.79 2.50; Zn 69: -0.32 -3.62 0.56; In 3: 3.02 0.86 -2.04; O 85: -2.12 3.04 1.09; Ga 43: -3.21 1.62 1.68", "nuclei": [{"nucleus": "¹⁷O of atom 162", "is": "the most changed O within 4 Å", "neighbours_(and_how_many_O_each_metal_has)": "Ga at 1.85 Å (4 O), Zn at 1.91 Å (3 O), Zn at 2.06 Å (4 O), Zn at 2.08 Å (3 O)", "from_the_defect_Å": 3.04, "in_the_perfect_film": "Ga at 1.82 Å (4 O), Zn at 2.01 Å (4 O), Zn at 2.01 Å (4 O), Zn at 2.09 Å (4 O)", "moved_from_there_Å": 0.08, "in_the_perfect_film_in_r²SCAN": {"C_Q_MHz": -2.92, "η": 0.84}, "C_Q_MHz": {"r²SCAN": 2.42, "LAK": 2.28, "HSE06": 2.52}, "η": {"r²SCAN": 0.81, "LAK": 0.86, "HSE06": 0.77}}, {"nucleus": "⁷¹Ga of atom 36", "is": "a metal with a share of the trapped electrons", "neighbours": "O at 1.91, 1.92 and 1.92 Å; nearest metal Zn at 2.51 Å", "from_the_defect_Å": 1.6, "in_the_perfect_film": "O at 1.82, 1.83, 1.85 and 1.86 Å; nearest metal Ga at 2.93 Å", "moved_from_there_Å": 0.37, "s_electrons_gained_in_r²SCAN": 0.12, "in_the_perfect_film_in_r²SCAN": {"C_Q_MHz": 16.8, "η": 0.65}, "C_Q_MHz": {"r²SCAN": -24.9, "LAK": -25.7, "HSE06": -26.2}, "η": {"r²SCAN": 0.57, "LAK": 0.56, "HSE06": 0.56}}, {"nucleus": "⁶⁷Zn of atom 58", "is": "a metal with a share of the trapped electrons", "neighbours": "O at 1.90, 1.98 and 2.20 Å; nearest metal Ga at 2.51 Å", "from_the_defect_Å": 1.75, "in_the_perfect_film": "O at 1.85, 1.90, 2.06 and 2.10 Å; nearest metal Zn at 2.93 Å", "moved_from_there_Å": 0.37, "s_electrons_gained_in_r²SCAN": 0.04, "in_the_perfect_film_in_r²SCAN": {"C_Q_MHz": 28.7, "η": 0.86}, "C_Q_MHz": {"r²SCAN": 26.6, "LAK": 27.1, "HSE06": 27.6}, "η": {"r²SCAN": 0.53, "LAK": 0.51, "HSE06": 0.53}}], "other_atoms_within_4_Å": {"columns": "the atom (and its neighbours), its distance from the defect in Å, C_Q in MHz in the perfect film in r²SCAN, the same here in r²SCAN, LAK and HSE06, and η here in r²SCAN", "rows": ["Zn 64 (3 O, was 4 O) 2.48 16.1 52.3 52.9 52.9 0.19", "Zn 55 (3 O, was 4 O) 2.61 -33.5 -47.0 -46.9 -50.0 0.71", "O 74 (In2Ga) 2.68 5.65 5.97 5.52 6.29 0.35", "O 159 (In2Zn2) 2.82 2.75 3.51 3.18 3.69 0.52", "O 130 (GaZn2) 3.07 5.35 5.39 5.02 5.55 0.12", "O 141 (InGa2) 3.22 5.20 5.24 4.80 5.40 0.40", "O 150 (Ga2Zn2) 3.28 3.22 3.04 2.85 3.15 0.41", "O 145 (InGaZn2) 3.45 -2.52 -2.18 -2.04 -2.17 0.88", "O 103 (InGaZn) 3.56 5.04 4.82 4.42 5.01 0.18", "O 158 (InZn2) 3.56 4.98 4.92 4.58 5.11 0.45", "O 88 (InZn2) 3.60 4.35 3.78 3.50 3.95 0.39", "Zn 69 (4 O) 3.68 19.4 20.0 20.4 20.4 0.61", "In 3 (5 O) 3.75 -220 188 187 199 0.41", "O 85 (Ga3) 3.87 5.69 5.85 5.50 6.02 0.20", "Ga 43 (4 O) 3.97 -12.1 -12.0 -12.2 -12.6 0.66"]}, "run_times": ["r²SCAN ground state, with core levels and field gradients, in VASP, 2 runs (167 to 168 atoms): 655 to 977 s each on 16 vCPUs (AMD EPYC, Intel Xeon).", "LAK ground state, with core levels and field gradients, in VASP (167 atoms): 695 s on 16 vCPUs (Intel Xeon).", "HSE06 ground state, with core levels and field gradients, in VASP (167 atoms): 4,188 s on 16 vCPUs (AMD EPYC)."]}